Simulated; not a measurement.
{"material": "amorphous SiO₂/largely crystalline HfO₂ with an oxide layer of 75% Pb and 25% Cs", "family": "dipole layers between amorphous silica and largely crystalline hafnia", "design": {"dopant": "Cs", "codopant": "Pb", "share": 75}, "added_cations_1e14_per_cm2": {"Cs": 1.81, "Pb": 5.44}, "method": "Learned potentials made this structure. NEP89 quenched the two films, and PET-MAD relaxed them, and then, with every mass set to 25 u, melted the middle of the stack at 5000 K, held it at 3200 K for 4.5 ps, cooled it to 1400 K in 9 ps and then to 100 K, and relaxed it. r²SCAN at 500 eV (PAW, Γ point, dipole correction) then relaxed it for up to 12 steps, towards 0.12 eV/Å. Atoms tagged 0 stayed where the potentials put them, and those tagged 2 moved as one body. The undoped stacks' and crystalline oxides' values were calculated beforehand in the DFT code, with the same PAW files. A threshold shift is the vacuum step of a blank, which is the same stack with a layer of HfO₂, less this stack's.", "check_against_measurements": "This method missed its check: for six elements, differences between mean shifts were 0.32 V off, where 0.25 was allowed and predicting no change gives 0.44. That supports a large change's direction, and not its size. The other quantities are unchecked. No measured shift was compared for Cs. No measured shift was compared for Pb.", "limits": "There is no silicon channel, gate metal or fixed charge, and the layer was put at the interface by hand. The potentials have no explicit long-range electrostatics. PET-MAD's energies favour large dipoles more than r²SCAN's do, so it probably exaggerates differences between layers. The slab's free faces can set its gap. The melt's height is fixed by an assumed volume for each oxide, which the added thickness mostly repeats.", "note": "This is one small glass. Its step scatters from glass to glass by 0.6 to 1.2 V, depending on the layer, so only the mean of many is a prediction. A state's shares are as the DFT code divides it among the atoms, and another division would give other shares.", "zero_of_the_shifts": "The blank only adds HfO₂ to HfO₂, which should shift nothing, yet its vacuum step lies 0.26 ± 0.05 V from that of the stack with no layer, for an unknown cause. So the zero of these shifts is unsure by about that much, and those from the blank were mostly more negative than the measured ones.", "threshold_shift_of_all_cells_V": {"mean": -1.32, "standard_error": 0.08, "cells": 127, "mean_from_the_stack_with_no_layer": -1.052}, "r2SCAN": {"vacuum_step_hafnia_less_silica_eV": -0.995, "slab_gap_eV": 2.88, "highest_filled_state_shares": {"Si": 0.02, "O": 0.74, "Hf": 0.01, "Pb": 0.23, "Cs": 0.0}, "lowest_empty_state_shares": {"Si": 0.0, "O": 0.33, "Hf": 0.07, "Pb": 0.53, "Cs": 0.06}, "threshold_shift_V": -1.147, "largest_force_left_eV_per_angstrom": 0.095, "dopants": {"Cs": {"effective_coordination_number": 6.24, "oxygen_bond_angstrom": 3.184, "share_of_its_oxygens_on_Si": 0.73, "share_of_its_oxygens_on_Hf": 0.33}, "Pb": {"effective_coordination_number": 3.19, "oxygen_bond_angstrom": 2.289, "share_of_its_oxygens_on_Si": 0.24, "share_of_its_oxygens_on_Hf": 0.71}}, "Si_O_Si_bridges": 45, "oxygens_on_one_Si": 6, "O_O_bonds": 0}, "structure_from_the_learned_potentials": {"cell_angstrom": [10.5, 10.5, 30.0], "elements": "Si Si O O O Si O Si Si O O Si O O Si O O O O O O Si O O Si Si Si Si O O O Si O O O O Si O Si O O O O O Si O O O Si O O Si O Si O O Si O O O Si O Si O O O O O Si O Si O Hf O Hf O O O O O O O O O Hf Hf Hf Hf O O O O O O O Hf Hf Hf O O O O O Hf Hf O O O O Hf O Hf O O O Hf O Hf Hf O Hf O O Hf O O O O Hf Hf Hf O Hf O O O O O Hf O Hf O O O O O O Pb O O O Pb Pb Cs Pb Pb O Cs Pb", "tags": "110100111011100001001011010000100110001000000011011111000101111100111011111111111121212121222112112221222221222212122122121212212121112121111222111111111111111", "positions_angstrom": [[4.117, 5.087, 16.621], [5.728, 7.519, 9.577], [6.332, 1.3, 5.264], [2.632, 5.338, 12.715], [5.314, 8.679, 8.472], [4.929, 1.329, 6.118], [5.132, 6.213, 13.174], [7.222, 3.611, 10.352], [1.168, 0.197, 12.238], [9.841, 3.925, 6.991], [6.689, 4.932, 11.133], [6.628, 1.457, 11.139], [0.889, 3.83, 11.474], [1.359, 10.039, 5.511], [8.41, 9.022, 7.458], [3.289, 8.158, 5.691], [5.456, 6.79, 6.487], [7.715, 2.614, 11.63], [3.045, 9.826, 7.704], [9.927, 9.384, 7.029], [4.489, 6.612, 10.084], [8.284, 3.799, 7.453], [2.887, 2.296, 10.502], [6.21, 2.392, 9.838], [10.483, 0.13, 6.156], [10.421, 7.986, 12.292], [7.74, 1.018, 6.038], [6.879, 6.454, 7.182], [4.402, 2.863, 6.198], [0.426, 1.409, 7.026], [0.601, 1.221, 11.079], [3.821, 6.833, 6.47], [3.861, 0.31, 5.428], [5.048, 3.867, 12.954], [7.572, 2.63, 18.946], [8.003, 7.577, 6.853], [0.567, 2.962, 7.417], [3.082, 6.84, 7.948], [1.243, 2.581, 10.464], [7.867, 2.301, 7.025], [8.279, 9.181, 9.05], [9.19, 0.723, 5.285], [6.716, 6.516, 8.801], [3.444, 5.372, 5.844], [4.472, 10.071, 8.477], [1.948, 3.514, 6.843], [7.478, 4.993, 13.755], [4.153, 10.495, 9.988], [2.856, 9.693, 6.074], [9.006, 8.4, 11.55], [5.207, 1.265, 11.918], [3.444, 5.811, 9.129], [6.518, 8.2, 10.798], [6.279, 5.027, 12.736], [8.104, 3.951, 9.045], [0.556, 2.949, 9.036], [3.469, 4.04, 6.793], [2.812, 0.384, 12.269], [7.447, 10.14, 6.82], [0.965, 9.148, 11.789], [4.015, 5.022, 13.504], [0.574, 0.552, 13.674], [1.521, 5.335, 11.521], [0.458, 6.525, 11.745], [3.98, 4.497, 8.298], [5.157, 0.792, 7.652], [2.191, 5.476, 10.057], [7.459, 0.08, 11.084], [3.768, 1.057, 11.151], [7.414, 4.981, 6.757], [7.882, 9.079, 10.621], [2.804, 4.714, 17.511], [7.673, 6.756, 20.601], [10.146, 9.68, 17.089], [7.585, 1.19, 20.408], [9.266, 5.444, 20.791], [2.193, 1.725, 16.041], [9.001, 4.792, 17.366], [5.821, 7.532, 21.054], [4.711, 6.558, 16.618], [2.26, 5.435, 20.79], [7.851, 0.019, 18.735], [2.339, 9.594, 24.727], [3.889, 7.984, 19.109], [2.337, 2.909, 23.202], [2.326, 3.99, 19.325], [5.837, 8.158, 23.207], [0.761, 0.909, 17.291], [4.087, 6.755, 22.721], [5.718, 0.136, 20.271], [9.339, 9.59, 24.732], [7.587, 9.277, 22.914], [2.337, 1.533, 24.674], [9.286, 0.13, 20.798], [0.886, 2.39, 18.836], [4.089, 0.244, 24.299], [2.225, 9.099, 19.286], [9.076, 4.108, 19.242], [2.338, 6.784, 24.677], [0.588, 9.277, 22.911], [0.59, 6.756, 22.72], [4.393, 4.954, 19.738], [0.587, 4.027, 22.909], [5.838, 2.91, 23.202], [7.589, 0.243, 24.3], [2.335, 4.342, 24.728], [7.586, 6.757, 22.721], [2.244, 7.92, 21.096], [4.086, 1.506, 22.718], [7.588, 5.493, 24.3], [0.59, 1.505, 22.716], [9.338, 2.909, 23.201], [7.786, 7.871, 18.963], [5.839, 4.338, 24.731], [2.548, 0.089, 20.634], [4.087, 5.493, 24.302], [7.589, 1.505, 22.717], [9.341, 9.266, 19.146], [0.588, 5.493, 24.299], [9.338, 6.78, 24.674], [0.567, 1.352, 20.62], [4.088, 4.028, 22.914], [8.772, 7.421, 16.228], [9.338, 8.159, 23.206], [5.825, 2.665, 20.993], [4.091, 9.28, 22.91], [9.338, 1.529, 24.67], [9.377, 7.97, 21.018], [2.339, 8.16, 23.204], [4.133, 1.292, 20.672], [0.589, 0.244, 24.298], [7.172, 5.121, 19.483], [3.954, 6.696, 20.625], [10.003, 1.85, 16.141], [5.837, 9.587, 24.736], [2.71, 10.217, 17.669], [9.338, 4.34, 24.729], [2.322, 2.666, 21.057], [5.783, 3.702, 19.081], [0.57, 10.419, 19.187], [0.532, 6.49, 20.592], [5.839, 1.528, 24.669], [7.588, 4.028, 22.912], [5.835, 6.779, 24.677], [9.423, 2.674, 20.897], [3.998, 2.372, 18.936], [5.294, 3.973, 17.1], [5.942, 9.074, 18.398], [10.37, 7.98, 13.883], [3.633, 4.744, 15.043], [0.516, 4.967, 19.11], [7.202, 5.888, 16.032], [9.044, 9.305, 15.159], [3.085, 8.433, 14.625], [4.106, 1.297, 16.855], [0.09, 6.28, 16.826], [0.601, 7.778, 18.979], [7.412, 2.351, 15.101], [0.771, 2.626, 14.548]]}, "structure_after_r2SCAN": {"cell_angstrom": [10.5, 10.5, 30.0], "elements": "Si Si O O O Si O Si Si O O Si O O Si O O O O O O Si O O Si Si Si Si O O O Si O O O O Si O Si O O O O O Si O O O Si O O Si O Si O O Si O O O Si O Si O O O O O Si O Si O Hf O Hf O O O O O O O O O Hf Hf Hf Hf O O O O O O O Hf Hf Hf O O O O O Hf Hf O O O O Hf O Hf O O O Hf O Hf Hf O Hf O O Hf O O O O Hf Hf Hf O Hf O O O O O Hf O Hf O O O O O O Pb O O O Pb Pb Cs Pb Pb O Cs Pb", "tags": "110100111011100001001011010000100110001000000011011111000101111100111011111111111121212121222112112221222221222212122122121212212121112121111222111111111111111", "positions_angstrom": [[3.586, 5.215, 16.461], [5.698, 7.5, 9.573], [6.332, 1.3, 5.264], [2.53, 5.571, 12.505], [5.314, 8.679, 8.472], [4.929, 1.329, 6.118], [5.051, 6.259, 13.11], [7.174, 3.628, 10.327], [1.112, 0.172, 12.197], [9.841, 3.925, 6.991], [6.595, 4.926, 11.108], [6.565, 1.488, 11.099], [0.856, 3.851, 11.429], [1.359, 10.039, 5.511], [8.41, 9.022, 7.458], [3.289, 8.158, 5.691], [5.456, 6.79, 6.487], [7.672, 2.623, 11.585], [3.045, 9.826, 7.704], [9.927, 9.384, 7.029], [4.459, 6.586, 10.077], [8.284, 3.799, 7.453], [2.862, 2.305, 10.501], [6.145, 2.431, 9.804], [10.483, 0.13, 6.156], [10.342, 7.986, 12.21], [7.74, 1.018, 6.038], [6.879, 6.454, 7.182], [4.402, 2.863, 6.198], [0.426, 1.409, 7.026], [0.571, 1.217, 11.044], [3.821, 6.833, 6.47], [3.861, 0.31, 5.428], [4.799, 3.932, 12.854], [6.905, 2.671, 18.66], [8.003, 7.577, 6.853], [0.567, 2.962, 7.417], [3.082, 6.84, 7.948], [1.225, 2.579, 10.459], [7.867, 2.301, 7.025], [8.279, 9.181, 9.05], [9.19, 0.723, 5.285], [6.716, 6.516, 8.801], [3.444, 5.372, 5.844], [4.472, 10.071, 8.477], [1.948, 3.514, 6.843], [7.271, 4.861, 13.753], [4.149, 10.508, 9.986], [2.856, 9.693, 6.074], [8.929, 8.475, 11.544], [5.161, 1.312, 11.913], [3.412, 5.8, 9.116], [6.473, 8.194, 10.792], [6.117, 5.002, 12.693], [8.104, 3.951, 9.045], [0.556, 2.949, 9.036], [3.469, 4.04, 6.793], [2.759, 0.371, 12.248], [7.447, 10.14, 6.82], [0.927, 9.122, 11.731], [3.828, 5.16, 13.366], [0.455, 0.509, 13.605], [1.392, 5.389, 11.378], [0.273, 6.531, 11.571], [3.98, 4.497, 8.298], [5.157, 0.792, 7.652], [2.074, 5.488, 9.919], [7.358, 0.103, 11.008], [3.728, 1.06, 11.15], [7.414, 4.981, 6.757], [7.81, 9.105, 10.595], [2.213, 4.831, 17.256], [6.998, 6.825, 20.277], [9.486, 9.788, 16.777], [6.866, 1.194, 20.069], [8.604, 5.523, 20.487], [1.578, 2.048, 15.93], [8.361, 4.761, 17.075], [5.145, 7.601, 20.729], [4.148, 6.692, 16.578], [1.59, 5.517, 20.467], [7.138, 0.049, 18.381], [1.644, 9.648, 24.405], [3.209, 8.1, 18.811], [1.642, 2.964, 22.879], [1.667, 4.058, 19.034], [5.142, 8.213, 22.885], [0.139, 1.01, 17.001], [3.392, 6.81, 22.399], [5.0, 0.181, 19.914], [8.644, 9.644, 24.409], [6.892, 9.332, 22.592], [1.642, 1.588, 24.352], [8.576, 0.188, 20.452], [0.176, 2.473, 18.541], [3.394, 0.299, 23.976], [1.518, 9.172, 18.961], [8.418, 4.148, 18.981], [1.643, 6.838, 24.354], [-0.108, 9.332, 22.589], [-0.105, 6.811, 22.398], [3.756, 5.03, 19.493], [-0.108, 4.082, 22.586], [5.142, 2.965, 22.879], [6.894, 0.298, 23.978], [1.64, 4.397, 24.406], [6.891, 6.812, 22.398], [1.542, 7.999, 20.769], [3.391, 1.561, 22.395], [6.893, 5.548, 23.978], [-0.105, 1.56, 22.393], [8.643, 2.964, 22.879], [7.102, 7.894, 18.6], [5.144, 4.393, 24.408], [1.847, 0.161, 20.309], [3.392, 5.548, 23.98], [6.894, 1.56, 22.394], [8.647, 9.323, 18.774], [-0.107, 5.548, 23.977], [8.643, 6.835, 24.352], [-0.131, 1.411, 20.307], [3.393, 4.082, 22.591], [8.369, 7.4, 15.948], [8.643, 8.214, 22.883], [5.133, 2.697, 20.698], [3.396, 9.334, 22.588], [8.643, 1.584, 24.348], [8.688, 8.043, 20.677], [1.644, 8.214, 22.882], [3.442, 1.34, 20.358], [-0.106, 0.299, 23.975], [6.525, 5.165, 19.204], [3.276, 6.786, 20.311], [9.42, 1.896, 15.763], [5.142, 9.642, 24.413], [1.996, 10.287, 17.312], [8.643, 4.395, 24.406], [1.632, 2.735, 20.742], [5.128, 3.763, 18.852], [-0.127, 10.488, 18.876], [-0.143, 6.571, 20.264], [5.144, 1.582, 24.346], [6.893, 4.082, 22.589], [5.14, 6.833, 24.354], [8.753, 2.744, 20.609], [3.312, 2.446, 18.638], [4.708, 4.05, 16.883], [5.224, 9.026, 17.982], [10.268, 7.932, 13.799], [3.261, 4.934, 14.844], [-0.148, 5.036, 18.799], [6.726, 5.942, 15.869], [8.655, 9.217, 14.807], [2.667, 8.396, 14.666], [3.464, 1.39, 16.565], [-0.405, 6.13, 16.495], [-0.059, 7.835, 18.631], [6.792, 2.275, 15.199], [0.236, 2.697, 14.244]]}, "run_times": ["melt and quench of 2 cells with the learned potential PET-MAD, 64 runs (159 atoms): 3,173 to 6,071 s each on 4 vCPUs (AMD EPYC).", "r²SCAN relaxation, 127 runs (159 atoms): 117 to 1,198 s each on 16 vCPUs (AMD EPYC, Intel Xeon).", "HSE06 single point, 4 runs (159 atoms): 474 to 796 s each on 16 vCPUs (AMD EPYC, Intel Xeon)."]}